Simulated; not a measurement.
{"formula": "RbScSe2", "space_group": "P6_3/mmc", "property": "refractive index and optical absorption", "method": {"name": "r²SCAN+rVV10 by independent particles, moved to HSE06's gap, without excitons, local fields, phonons or spin–orbit coupling", "program": "dft", "known_error": "In our tests on 54 crystals with direct gaps over 1.2 eV, it missed the refractive index measured below the gap by 3% on average, while Abbe numbers were about a quarter too high, and absorption near the edge was often only half the measured."}, "notes": ["The onsets share the error of HSE06's gap. In our tests on 150 semiconductors to which it gave 1 to 4 eV, HSE06 missed the measured gap by 0.3 eV on average, and was up to about 1 eV too narrow in ionic ones.", "The remaining notes are on the crystal's structure and ground state.", "The gap in r²SCAN+rVV10 is typically 20 to 30% too narrow, by our tests."], "caution": "Some of these results are doubtful; see the notes after them.", "values": {"refractive_index_at_long_wavelengths": 2.38, "electronic_permittivity": 5.67, "refractive_index_at_589_nm": 2.57, "refractive_index_at_589_nm_by_polarisation": {"across c": 2.64, "along c": 2.42}, "birefringence_at_long_wavelengths": 0.148, "birefringence_at_589_nm": 0.224, "abbe_number": null, "onset_of_direct_absorption_at_1_per_μm_eV": 3.14, "onset_above_band_gap_eV": 0.81, "onset_of_direct_absorption_at_10_per_μm_eV": 3.17, "direct_absorption_at_589_nm_per_μm": 0, "efficiency_of_an_ideal_solar_cell_0.5_μm_thick_by_direct_absorption_percent": 2.2}, "structure": {"cell": {"a": 3.993, "c": 15.685}, "sites": [["Rb", "2c", "1/3", "2/3", 0.25], ["Sc", "2a", 0, 0, 0], ["Se", "4f", "1/3", "2/3", 0.594]], "relaxed_in": "r²SCAN+rVV10", "starting_structure": "a calculated one from the Alexandria database"}, "ground_state": {"method": "r²SCAN+rVV10", "program": "dft", "energy_above_hull_meV_per_atom": 0, "magnetic_order": "none"}, "notes_on_the_results": {"notes": ["Every transition is moved up by 0.72 eV, which makes the least direct gap 3.14 eV, as in HSE06. The band gap in HSE06 is 2.33 eV, and without phonons nothing is absorbed between the two.", "The transition across r²SCAN+rVV10's least direct gap, at Γ, is allowed: its Kane energy 2|p|²/m is 1.94 eV, as a mean over polarisations (2.9 across c and 0.04 along c). Several states lie at each end, and the Kane energy is summed over those at one end.", "Some polarisation reaches 1 per μm at 3.14 eV, and at 3.29 eV all of them do, a spread of 0.15 eV. By axis, it is first reached at 3.14 eV across c and 3.29 eV along c.", "Up to 10 eV, the mean ε₂, smoothed by 0.1 eV, has peaks of 8.1 at 3.7 eV, 8.2 at 5.4 eV and 5.5 at 8.3 eV.", "The mean index rises by 0.1880 from 656 to 486 nm, for an Abbe number of 8.4, which doesn't count, since with phonons the crystal would absorb some of that light across its indirect gap.", "Sunlight (AM1.5G) offers 8.5 mA/cm² above the band gap of 2.33 eV, of which a film 500 nm thick on a mirror, with no reflection at its front, absorbs 1.2 by direct transitions. With only the radiative loss of a perfect absorber with that gap, a film's efficiency would be 2.2%. With so indirect a gap a real film also absorbs with a phonon's help, as silicon does, and could be far more efficient.", "Spin–orbit coupling, which is left out, narrows the least direct gap by 0.16 eV, and may move the onsets by as much."]}, "run_times": {"this_property": ["HSE06 single point (8 atoms, 72 k-points): 19 s on 16 vCPUs (Intel Xeon).", "r²SCAN+rVV10 single point with independent-particle optics (8 atoms, 98 k-points, 102 bands, k·p interpolation between the k-points): 45 s on 4 vCPUs (Intel Xeon).", "r²SCAN+rVV10 single point with independent-particle optics (8 atoms, 98 k-points, 1 k-point for the optics, 25 empty bands): 18 s on 4 vCPUs (Intel Xeon).", "Together these used 9.3 vCPU-minutes."]}}